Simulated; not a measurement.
{"material": "amorphous SiO₂/largely crystalline HfO₂ with an oxide layer of 75% Sc and 25% C", "family": "dipole layers between amorphous silica and largely crystalline hafnia", "design": {"dopant": "Sc", "codopant": "C", "share": 25}, "added_cations_1e14_per_cm2": {"C": 1.81, "Sc": 5.44}, "method": "Learned potentials made this structure. NEP89 quenched the two films, and PET-MAD relaxed them, and then, with every mass set to 25 u, melted the middle of the stack at 5000 K, held it at 3200 K for 4.5 ps, cooled it to 1400 K in 9 ps and then to 100 K, and relaxed it. r²SCAN at 500 eV (PAW, Γ point, dipole correction) then relaxed it for up to 12 steps, towards 0.12 eV/Å. Atoms tagged 0 stayed where the potentials put them, and those tagged 2 moved as one body. The undoped stacks' and crystalline oxides' values were calculated beforehand in the DFT code, with the same PAW files. A threshold shift is the vacuum step of a blank, which is the same stack with a layer of HfO₂, less this stack's. In trials with C alone, no chain of bonds joined the silica to the hafnia in 12 of 16 cells. The shift of such a cell is that of two separate faces with the oxide between them, and not of a bonded gate stack. About half of the carbon was free CO₂.", "check_against_measurements": "This method missed its check: for six elements, differences between mean shifts were 0.32 V off, where 0.25 was allowed and predicting no change gives 0.44. That supports a large change's direction, and not its size. The other quantities are unchecked. No measured shift was compared for C. Measured with Sc alone, in other stacks: −0.05 V for a whole film of its oxide, with fixed charge taken out (Adachi et al., ECS Transactions 11(4), 157, 2007).", "limits": "There is no silicon channel, gate metal or fixed charge, and the layer was put at the interface by hand. The potentials have no explicit long-range electrostatics. PET-MAD's energies favour large dipoles more than r²SCAN's do, so it probably exaggerates differences between layers. The slab's free faces can set its gap. The melt's height is fixed by an assumed volume for each oxide, which the added thickness mostly repeats.", "note": "This is one small glass. Its step scatters from glass to glass by 0.6 to 1.2 V, depending on the layer, so only the mean of many is a prediction. A state's shares are as the DFT code divides it among the atoms, and another division would give other shares.", "zero_of_the_shifts": "The blank only adds HfO₂ to HfO₂, which should shift nothing, yet its vacuum step lies 0.26 ± 0.05 V from that of the stack with no layer, for an unknown cause. So the zero of these shifts is unsure by about that much, and those from the blank were mostly more negative than the measured ones. This layer's mean shift is negative from the blank and positive from the stack with no layer, so the calculation doesn't show which way it moves a threshold.", "threshold_shift_of_all_cells_V": {"mean": -0.112, "standard_error": 0.085, "cells": 128, "mean_from_the_stack_with_no_layer": 0.152}, "r2SCAN": {"vacuum_step_hafnia_less_silica_eV": -1.655, "slab_gap_eV": 3.782, "highest_filled_state_shares": {"O": 0.95, "Si": 0.0, "Hf": 0.0, "Sc": 0.03, "C": 0.02}, "lowest_empty_state_shares": {"O": 0.23, "Si": 0.01, "Hf": 0.04, "Sc": 0.7, "C": 0.01}, "threshold_shift_V": 0.241, "largest_force_left_eV_per_angstrom": 0.179, "dopants": {"C": {"effective_coordination_number": 2.92, "oxygen_bond_angstrom": 1.279, "share_of_its_oxygens_on_Si": 0.0, "share_of_its_oxygens_on_Hf": 0.17}, "Sc": {"effective_coordination_number": 4.53, "oxygen_bond_angstrom": 2.034, "share_of_its_oxygens_on_Si": 0.42, "share_of_its_oxygens_on_Hf": 0.42}}, "Si_O_Si_bridges": 44, "oxygens_on_one_Si": 8, "O_O_bonds": 0}, "structure_from_the_learned_potentials": {"cell_angstrom": [10.5, 10.5, 29.0], "elements": "O O O O O Si Si O Si Si Si O Si Si O O O Si O Si Si O O Si Si Si O O O O O Si O O O O O O O O Si O O O Si O O O O O O O O Si O O O Si Si O Si Si Si O Si O Si O O O O O Hf O O O Hf O Hf O O O O O O O Hf O O O Hf Hf O O O O Hf O O O O O O Hf Hf O Hf O Hf O O Hf O O Hf Hf O O Hf O Hf O Hf O Hf O Hf O O Hf O Hf O O Hf O O O O O O O Hf Hf O O Sc Sc O O O C Sc Sc O O Sc O C Sc O O O O O", "tags": "101011000000111100101101001100010011001110100001010111001011010010110110211222221212112212212221212111111112222111222112211211122212121221211211111111111111111111111", "positions_angstrom": [[0.088, 8.356, 11.45], [6.463, 9.793, 5.237], [8.624, 6.541, 11.966], [7.145, 3.904, 5.618], [7.383, 4.183, 12.048], [9.222, 0.835, 8.948], [5.062, 9.721, 6.075], [4.737, 3.018, 6.161], [2.286, 0.317, 6.155], [1.471, 7.931, 7.424], [6.609, 5.971, 8.51], [3.157, 4.156, 7.891], [4.614, 4.574, 13.974], [9.212, 7.984, 12.394], [1.126, 8.156, 9.013], [5.51, 3.204, 13.586], [5.326, 6.929, 8.136], [5.747, 4.28, 6.353], [4.291, 5.158, 12.502], [3.699, 2.698, 7.351], [0.483, 9.201, 10.059], [5.287, 3.138, 10.846], [3.79, 0.089, 5.519], [6.292, 2.962, 12.123], [8.681, 3.822, 6.186], [6.807, 9.943, 8.504], [9.616, 9.92, 9.629], [4.781, 7.023, 10.853], [4.597, 8.189, 5.965], [6.177, 4.528, 7.904], [0.676, 4.201, 8.53], [4.087, 2.304, 10.142], [8.748, 3.639, 7.806], [8.982, 10.395, 5.298], [3.237, 4.311, 14.764], [6.942, 5.85, 10.061], [1.889, 9.407, 6.866], [8.011, 6.479, 7.79], [9.732, 2.169, 9.71], [7.591, 0.806, 8.918], [2.204, 4.295, 9.199], [4.516, 2.015, 8.57], [6.938, 1.518, 12.227], [9.978, 0.842, 7.514], [9.97, 1.032, 5.898], [5.452, 10.163, 7.614], [8.366, 7.775, 5.475], [2.599, 2.994, 10.093], [2.732, 6.909, 7.171], [2.484, 6.93, 12.327], [0.962, 0.732, 5.291], [1.488, 10.406, 10.423], [3.81, 1.11, 11.195], [3.558, 6.142, 11.427], [9.45, 2.54, 5.539], [2.49, 1.681, 7.028], [8.21, 9.177, 12.444], [7.912, 9.303, 5.816], [5.153, 8.608, 10.843], [6.35, 9.044, 9.783], [9.066, 6.73, 6.53], [8.049, 5.307, 11.096], [4.341, 6.862, 6.826], [4.889, 5.607, 5.921], [2.884, 10.295, 11.264], [9.337, 5.275, 5.848], [9.734, 3.672, 9.088], [3.711, 9.218, 10.384], [0.046, 7.358, 6.86], [2.691, 5.516, 10.162], [9.277, 4.679, 10.255], [7.828, 9.237, 7.45], [9.684, 9.364, 22.223], [2.415, 9.897, 12.773], [4.065, 4.06, 17.996], [0.297, 0.614, 21.944], [7.016, 7.613, 23.314], [5.864, 2.364, 23.753], [4.425, 2.362, 22.234], [3.056, 9.355, 23.696], [1.265, 7.611, 18.238], [0.612, 5.864, 23.759], [1.646, 2.381, 19.735], [5.865, 5.867, 23.753], [6.875, 5.779, 19.708], [9.4, 2.368, 20.091], [7.016, 4.114, 23.319], [3.055, 5.858, 23.707], [4.172, 9.343, 20.104], [0.298, 4.112, 21.947], [9.681, 2.364, 22.226], [2.716, 7.596, 19.646], [3.019, 0.612, 21.748], [5.545, 4.112, 21.937], [3.056, 2.354, 23.712], [6.616, 4.037, 17.708], [9.683, 5.864, 22.222], [4.161, 0.542, 18.162], [0.612, 2.361, 23.763], [6.896, 2.401, 19.767], [4.184, 2.367, 20.048], [6.552, 7.607, 18.027], [1.461, 0.543, 17.945], [5.418, 2.238, 18.393], [0.206, 5.84, 18.273], [6.887, 9.325, 19.921], [0.224, 9.394, 18.395], [5.546, 7.61, 21.928], [4.427, 5.86, 22.233], [3.022, 7.6, 21.748], [8.303, 2.368, 23.691], [8.026, 7.615, 19.56], [9.432, 4.049, 18.126], [4.224, 5.79, 20.031], [1.764, 7.609, 23.332], [1.763, 4.109, 23.339], [8.272, 4.114, 21.734], [4.103, 7.579, 18.144], [5.391, 5.888, 18.363], [8.272, 0.618, 21.734], [7.013, 0.614, 23.317], [9.394, 5.935, 19.962], [2.768, 0.609, 19.619], [8.303, 9.364, 23.684], [2.781, 4.147, 19.652], [9.453, 0.684, 18.128], [8.062, 0.609, 19.601], [3.02, 4.102, 21.755], [0.613, 9.362, 23.76], [4.429, 9.36, 22.225], [9.406, 9.358, 20.051], [1.765, 0.61, 23.335], [0.438, 9.292, 16.242], [0.3, 7.614, 21.938], [8.069, 4.082, 19.583], [5.865, 9.364, 23.746], [8.304, 5.868, 23.686], [1.658, 9.413, 19.897], [8.274, 7.612, 21.731], [8.244, 2.319, 15.221], [6.618, 0.528, 18.094], [5.543, 0.614, 21.932], [0.174, 2.385, 18.313], [5.437, 9.328, 18.531], [7.967, 0.126, 14.896], [9.99, 1.012, 14.704], [9.719, 7.774, 15.864], [2.645, 3.487, 16.378], [5.465, 9.148, 12.309], [0.891, 2.489, 16.383], [10.046, 7.797, 13.808], [4.494, 1.308, 15.465], [1.462, 8.246, 13.105], [1.17, 0.64, 15.791], [10.451, 6.116, 16.315], [9.218, 7.87, 17.93], [6.739, 3.585, 15.665], [1.516, 4.269, 17.982], [8.738, 1.139, 14.942], [6.762, 10.323, 13.165], [5.174, 2.254, 16.174], [1.67, 5.824, 19.92], [5.059, 0.45, 14.807], [3.204, 1.449, 15.6], [5.701, 5.182, 15.051]]}, "structure_after_r2SCAN": {"cell_angstrom": [10.5, 10.5, 29.0], "elements": "O O O O O Si Si O Si Si Si O Si Si O O O Si O Si Si O O Si Si Si O O O O O Si O O O O O O O O Si O O O Si O O O O O O O O Si O O O Si Si O Si Si Si O Si O Si O O O O O Hf O O O Hf O Hf O O O O O O O Hf O O O Hf Hf O O O O Hf O O O O O O Hf Hf O Hf O Hf O O Hf O O Hf Hf O O Hf O Hf O Hf O Hf O Hf O O Hf O Hf O O Hf O O O O O O O Hf Hf O O Sc Sc O O O C Sc Sc O O Sc O C Sc O O O O O", "tags": "101011000000111100101101001100010011001110100001010111001011010010110110211222221212112212212221212111111112222111222112211211122212121221211211111111111111111111111", "positions_angstrom": [[0.234, 8.276, 11.363], [6.463, 9.793, 5.237], [8.567, 6.565, 11.795], [7.145, 3.904, 5.618], [7.466, 4.114, 11.975], [9.251, 0.817, 8.954], [5.062, 9.721, 6.075], [4.737, 3.018, 6.161], [2.286, 0.317, 6.155], [1.471, 7.931, 7.424], [6.609, 5.971, 8.51], [3.157, 4.156, 7.891], [4.833, 4.721, 13.936], [9.284, 7.954, 12.142], [1.233, 8.185, 9.01], [5.63, 3.301, 13.489], [5.326, 6.929, 8.136], [5.747, 4.28, 6.353], [4.604, 5.387, 12.483], [3.699, 2.698, 7.351], [0.585, 9.216, 10.059], [5.247, 3.201, 10.788], [3.79, 0.089, 5.519], [6.306, 2.956, 11.99], [8.681, 3.822, 6.186], [6.807, 9.943, 8.504], [9.72, 9.915, 9.598], [4.656, 7.033, 10.607], [4.597, 8.189, 5.965], [6.177, 4.528, 7.904], [0.676, 4.201, 8.53], [4.056, 2.301, 10.137], [8.748, 3.639, 7.806], [8.982, 10.395, 5.298], [3.401, 4.488, 14.581], [6.877, 5.795, 10.058], [1.889, 9.407, 6.866], [8.011, 6.479, 7.79], [9.748, 2.16, 9.712], [7.619, 0.782, 8.944], [2.197, 4.281, 9.205], [4.516, 2.015, 8.57], [6.862, 1.486, 12.122], [9.978, 0.842, 7.514], [9.97, 1.032, 5.898], [5.452, 10.163, 7.614], [8.366, 7.775, 5.475], [2.557, 2.938, 10.047], [2.732, 6.909, 7.171], [2.589, 6.973, 12.414], [0.962, 0.732, 5.291], [1.537, 10.427, 10.525], [3.789, 1.208, 11.314], [3.587, 6.176, 11.438], [9.45, 2.54, 5.539], [2.49, 1.681, 7.028], [8.414, 9.242, 12.088], [7.912, 9.303, 5.816], [5.186, 8.538, 10.851], [6.324, 9.058, 9.772], [9.066, 6.73, 6.53], [8.049, 5.277, 11.016], [4.341, 6.862, 6.826], [4.889, 5.607, 5.921], [2.881, 10.38, 11.442], [9.337, 5.275, 5.848], [9.748, 3.651, 9.066], [3.769, 9.307, 10.657], [0.046, 7.358, 6.86], [2.66, 5.432, 10.27], [9.291, 4.69, 10.194], [7.828, 9.237, 7.45], [10.17, 8.885, 21.578], [2.351, 10.035, 12.972], [4.476, 3.502, 17.342], [0.783, 0.135, 21.298], [7.502, 7.134, 22.669], [6.351, 1.885, 23.108], [4.911, 1.883, 21.588], [3.542, 8.876, 23.051], [1.753, 7.131, 17.591], [1.098, 5.385, 23.114], [2.13, 1.875, 19.089], [6.351, 5.388, 23.108], [7.33, 5.327, 18.944], [9.873, 1.858, 19.453], [7.503, 3.635, 22.674], [3.541, 5.38, 23.062], [4.663, 8.853, 19.449], [0.784, 3.633, 21.302], [10.168, 1.885, 21.581], [3.228, 7.104, 18.988], [3.505, 0.133, 21.103], [6.031, 3.633, 21.292], [3.542, 1.875, 23.067], [7.086, 3.512, 17.124], [10.169, 5.385, 21.577], [4.642, 0.07, 17.516], [1.099, 1.882, 23.118], [7.37, 1.917, 19.174], [4.657, 1.884, 19.432], [7.054, 7.178, 17.311], [1.943, 0.044, 17.267], [5.898, 1.761, 17.795], [0.656, 5.366, 17.744], [7.361, 8.833, 19.286], [0.752, 8.933, 17.793], [6.032, 7.131, 21.283], [4.914, 5.381, 21.588], [3.508, 7.121, 21.102], [8.79, 1.889, 23.046], [8.447, 7.123, 18.955], [9.88, 3.573, 17.548], [4.7, 5.322, 19.306], [2.251, 7.13, 22.687], [2.249, 3.63, 22.694], [8.759, 3.635, 21.089], [4.578, 7.136, 17.454], [5.848, 5.468, 17.51], [8.758, 0.139, 21.089], [7.499, 0.136, 22.672], [9.841, 5.459, 19.377], [3.25, 0.136, 18.964], [8.79, 8.886, 23.039], [3.278, 3.675, 19.032], [9.934, 0.169, 17.476], [8.556, 0.122, 18.968], [3.506, 3.623, 21.11], [1.1, 8.883, 23.115], [4.916, 8.881, 21.58], [9.918, 8.919, 19.43], [2.251, 0.131, 22.69], [1.043, 8.718, 15.398], [0.787, 7.136, 21.293], [8.493, 3.612, 18.953], [6.351, 8.885, 23.101], [8.791, 5.389, 23.041], [2.149, 8.935, 19.266], [8.761, 7.133, 21.086], [8.732, 2.137, 14.732], [7.104, 0.058, 17.5], [6.029, 0.135, 21.286], [0.617, 1.894, 17.7], [5.925, 8.866, 17.868], [8.138, 0.0, 14.592], [10.248, 0.553, 14.219], [10.073, 7.229, 15.473], [2.934, 3.153, 15.848], [5.713, 8.768, 12.325], [1.263, 2.041, 15.756], [10.001, 7.595, 13.549], [4.885, 0.94, 14.98], [1.461, 8.207, 13.267], [1.614, 0.246, 15.035], [10.837, 5.57, 15.784], [9.718, 7.412, 17.42], [7.098, 3.229, 15.132], [1.911, 3.774, 17.465], [9.053, 0.883, 14.516], [6.919, 10.182, 12.933], [5.75, 1.749, 15.606], [2.147, 5.367, 19.322], [5.264, -0.048, 14.367], [3.645, 1.278, 15.095], [5.914, 5.096, 15.161]]}, "run_times": ["melt and quench of 2 cells with the learned potential PET-MAD, 64 runs (165 atoms): 2,082 to 5,912 s each on 4 vCPUs (AMD EPYC, Intel Xeon).", "r²SCAN relaxation, 128 runs (165 atoms): 123 to 1,053 s each on 16 vCPUs (AMD EPYC, Intel Xeon).", "HSE06 single point, 4 runs (165 atoms): 531 to 640 s each on 16 vCPUs (AMD EPYC, Intel Xeon)."]}